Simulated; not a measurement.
{"formula": "GdPd3", "space_group": "Pm-3m", "property": "an error bar on a formation energy", "method": {"name": "BEEF-vdW's ensemble, starting from the crystal as relaxed in r²SCAN", "program": "VASP 6.6.1", "settings": {"compare": "elements"}, "run_in": "BEEF-vdW", "as_run": ["Energies in BEEF-vdW, by VASP. Each spread is one standard deviation over its ensemble of functionals, with the structures and densities held.", "The crystal was relaxed again in BEEF-vdW, from its ground state's magnetic order, and its volume grew by 5.6%."], "by_quantity": ["formation energy: BEEF-vdW, with its ensemble's spread"], "in_general": "The crystal, its elements and competing phases are relaxed in BEEF-vdW, which has an ensemble of variants (Wellendorff et al., 2012). All variants are GGAs with the same dispersion, so their spread misses shared errors. Of our 124 nonmagnetic compounds, 65% had a measured enthalpy within one spread. BEEF-vdW's formation enthalpies averaged 0.18 eV per atom too shallow for insulators, 0.12 for carbides, nitrides and borides, and about right for intermetallics. VASP gives the energies, their parts, forces and stresses, and ASE makes the ensemble's members from the parts. Our own scripts step the structures to their minima, take differences between phases, and work out the members' spread and shares."}, "notes": ["Energies in BEEF-vdW, by VASP. Each spread is one standard deviation over its ensemble of functionals, with the structures and densities held.", "It wasn't set against any competing phase.", "All the ensemble's functionals are GGAs, so its spread leaves out what a U or exact exchange would do to d or f electrons with moments. Our 124 test compounds had no moments."], "values": {"formation_energy_in_BEEF-vdW_in_eV_per_atom": -0.856, "spread_of_the_formation_energy_over_BEEF-vdW's_ensemble_in_eV_per_atom": 0.075}, "structure": {"cell": {"a": 4.115}, "sites": [["Gd", "1a", 0, 0, 0], ["Pd", "3c", 0, 0.5, 0.5]], "relaxed_in": "r²SCAN", "starting_structure": "a measured one from the Crystallography Open Database"}, "notes_on_the_results": {"notes": ["The crystal was relaxed again in BEEF-vdW, from its ground state's magnetic order, and its volume grew by 5.6%.", "Formation energy: −0.856 eV per atom, with a spread of 0.075, from hcp Gd (space group P6_3/mmc, antiferromagnetic in BEEF-vdW, unlike the real metal) and fcc Pd (space group Fm-3m, ferromagnetic in BEEF-vdW, unlike the real metal)."], "on_the_method": {"uncertainty_of_the_calculation": {"formation energy": "0.08 eV per atom"}}}, "run_times": {"this_calculation": ["VASP, BEEF-vdW single point, 2 runs (8 atoms, spin-polarised): 78 s (48 k-points, light settings) and 4.6 min (300 k-points) on 16 vCPUs (Intel Xeon).", "The learned potential PET-OMat, finite-difference Hessian to precondition DFT's relaxation, 2 runs (8 atoms): 6 to 7 s each on 4 vCPUs (AMD EPYC).", "VASP, BEEF-vdW relaxation, 2 runs (8 atoms, spin-polarised): 6.4 min (175 k-points, 4 steps) and 9.2 min (300 k-points, 3 steps) on 16 vCPUs (Intel Xeon).", "VASP, BEEF-vdW single point with its error ensemble, 3 runs (spin-polarised): from 48 s (1 atom, 19×19×19 k-mesh) to 7.7 min (8 atoms, 300 k-points) on 16 vCPUs (AMD EPYC), summing to 11 min.", "Together these used 8.8 vCPU-hours."]}}